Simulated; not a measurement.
{"formula": "La2Pd3PtIn2", "space_group": "P3m1", "property": "electric field gradients and quadrupole couplings", "method": {"name": "r²SCAN", "program": "our DFT code", "known_error": "These runs use's own PAW data, which differ from the ground state's."}, "notes": ["The gradients are for atoms at rest. Vzz is the tensor's principal value of largest size. A coupling is the size of eQVzz/h, for the isotope's tabulated quadrupole moment Q (Stone, IAEA, INDC(NDS)-0833, 2021). A site's number counts its element's sites in the structure's order.", "Spin–orbit coupling is left out, which can move the gradients at and beside Pt and In. In our tests it moved some heavy elements' by next to nothing, and Bi's in Bi₂Se₃ by over half.", "We haven't compared a gradient at Pt with measurement, so the known error doesn't cover it."], "structure": {"cell": {"a": 4.653, "c": 9.42}, "sites": [["La", "1a", 0, 0, 0], ["La", "1b", "1/3", "2/3", 0.4929], ["Pd", "1a", 0, 0, 0.3301], ["Pd", "1a", 0, 0, 0.6689], ["Pd", "1b", "1/3", "2/3", 0.8168], ["Pt", "1b", "1/3", "2/3", 0.1668], ["In", "1c", "2/3", "1/3", 0.2441], ["In", "1c", "2/3", "1/3", 0.7445]], "relaxed_in": "r²SCAN", "starting_structure": "a calculated one from the Open Quantum Materials Database"}, "values": {"sites": {"La1": {"Vzz_1e21_V_per_m2": -7.66, "asymmetry": 0.0, "isotope": "139La", "quadrupole_coupling_size_MHz": 38.2, "highest_NQR_line_MHz": 8.18}, "La2": {"Vzz_1e21_V_per_m2": -8.57, "asymmetry": 0.0, "isotope": "139La", "quadrupole_coupling_size_MHz": 42.7, "highest_NQR_line_MHz": 9.14}, "Pd1": {"Vzz_1e21_V_per_m2": 2.09, "asymmetry": 0.0, "isotope": "105Pd", "quadrupole_coupling_size_MHz": 33.4, "highest_NQR_line_MHz": 10.0}, "Pd2": {"Vzz_1e21_V_per_m2": 3.41, "asymmetry": 0.0, "isotope": "105Pd", "quadrupole_coupling_size_MHz": 54.5, "highest_NQR_line_MHz": 16.3}, "Pd3": {"Vzz_1e21_V_per_m2": 4.75, "asymmetry": 0.0, "isotope": "105Pd", "quadrupole_coupling_size_MHz": 75.9, "highest_NQR_line_MHz": 22.8}, "Pt": {"Vzz_1e21_V_per_m2": 11.9, "asymmetry": 0.0, "Vzz_axis": "along c (towards a neighbouring La)"}, "In1": {"Vzz_1e21_V_per_m2": 16.8, "asymmetry": 0.0, "isotope": "115In", "quadrupole_coupling_size_MHz": 314, "highest_NQR_line_MHz": 52.3}, "In2": {"Vzz_1e21_V_per_m2": 20.5, "asymmetry": 0.0, "isotope": "115In", "quadrupole_coupling_size_MHz": 383, "highest_NQR_line_MHz": 63.9}}}, "ground_state": {"method": "r²SCAN", "program": "our DFT code", "energy_above_hull_meV_per_atom": 18, "magnetic_order": "none"}, "notes_on_the_results": {"notes": ["By Löwdin's projections in our DFT code, Pt's d orbitals hold 9.05 electrons, and dxy + dx²−y² − (dxz + dyz)/2 − dz² is −0.06, with z along the axis of Vzz. These counts move charge from anions to cations, so they compare only between sites with like neighbours, and to about 0.03 electron. A positive imbalance makes Vzz more positive, but uneven p orbitals, which aren't counted, often outweigh it.", "The gradient at Pd1, Pd2, Pd3 and Pt is what is left of large parts that cancel. In our repeats of gradients over 0.3 × 10²¹ V/m² that passed our other checks, our DFT code's and VASP's sizes differed by over a quarter at 3 of 36 sites of Pd.", "At La1, La2, Pd1, Pd2, Pd3, In1 and In2, a coarser mesh of k-points may change the gradient by up to a quarter, or by 0.04 × 10²¹ V/m² where it is small."]}, "run_times": {"this_property": ["Our DFT code, r²SCAN single point with electric field gradients (8 atoms, 2,700 k-points): 92 s on 4 vCPUs (Intel Xeon).", "Our DFT code, r²SCAN single point with electric field gradients on a coarser k-mesh as a check (8 atoms, 1,344 k-points): 70 s on 4 vCPUs (Intel Xeon).", "Our DFT code, r²SCAN single point (8 atoms, 576 k-points): 43 s on 4 vCPUs (AMD EPYC).", "Together these used 14 vCPU-minutes."]}}